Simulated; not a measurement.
{"film": "RhAl", "face": "RhAl(110)", "precursor": "RhH(PF3)4", "co_reactants": ["AlI3", "H2"], "about": "A calculated cycle of thermal atomic layer deposition (ALD), in growth on one face of the film itself, so it says nothing of nucleation on another material. Its values are calculated, and use a measurement only where they say so. The precursor and the process may never have been tried, and volatility wasn't calculated. * marks an adsorbed species, (g) a gas and (s) a solid. Formulas show which atoms are joined, and no multiple bonds.", "caveat": "In rev-vdW-DF2's tests of this slab with Cl, CO and an adatom, a finer k-mesh than the energies' moved an energy of adsorption by up to 0.04 eV (2.3%), a wider cell (where the site was the same) by 0.009 eV (0.5%), and more held layers by 0.06 eV (3.7%), where the percentages are of those energies' mean size.", "series": ["Thermal ALD on RhAl(110) with AlI3 and then H2, in which the metal's precursor changes", "Thermal ALD on RhAl(110) from RhH(PF3)4, in which the co-reactant changes", "Thermal ALD from RhH(PF3)4 and AlI3 and then H2, in which the film or its face changes"], "conditions": "RhH(PF3)4 at 10 Pa for 2 s, then AlI3 at 100 Pa for 10 s, then H2 at 100 Pa for 10 s, each followed by 5 s in vacuum. Single AlI3 units are in equilibrium with larger molecules, which are taken to land as such units with no barrier.", "method": {"slab": "The slab was cut from the crystal at rev-vdW-DF2's lattice (a = 2.990 Å), and is 6.4 Å thick, with its lowest 50% of atoms held and Al and Rh outermost. In rev-vdW-DF2 it had the lowest surface energy of 8 endings of 5 low-index faces that aren't polar, each in its smallest cell, at chemical potentials midway between those of the film's equilibria with its two neighbouring solids.", "dft": "Plane-wave PAW DFT in our DFT code. Each adsorbed fragment and each step was calculated alone on a slab about 11 to 14 Å wide. Learned potentials proposed poses and paths, and rev-vdW-DF2 gave the structures and the adsorbates' harmonic vibrations. r²SCAN+rVV10, optB88-vdW and RPBE are single points on those. optB88-vdW is close kin to rev-vdW-DF2, so their agreement shows little. RPBE has no dispersion, and can leave a molecule unbound on those structures, which acts as a false barrier to its landing, so its kinetics means little for bulky precursors.", "network": "The steps were listed by rule: the loss of each ligand, the scissions of small fragments, chosen transfers of H and of ligands, and the ways to volatile products. A step outside that list may be faster. A metal complex or silane that any of our cycles doses is taken only in the pose in which it lands, even where a step makes it on the face. Some have a form that is lower by 0.2 to about 2 eV, so such a step can be far too slow. The co-reactant by itself runs on all this cycle's steps, which depend on the precursor's ligands, so its own deposit, and whether growth counts as self-limited, can differ greatly between cycles on one face.", "rates": "Harmonic transition-state theory, on the adsorbates' own modes less a saddle's lowest, with those under 50 cm⁻¹ raised to that, and ideal gases with their full entropy. There's no tunnelling, and equivalent paths count once. Diffusion and a molecule's landing in its adsorbed state are assumed to have no barrier. An atom joins or leaves a solid, with no barrier, as a bare adatom. On a flat face a lone one usually lies well above the solid, so the last ligand may leave more easily at a real step or island. A metal atom can also do so with one of the face's O, as at a kink, and in a further run with one halogen. Either can give etching, which may or may not be real. Where DFT's layers of a compound film's own elements, or of Al or Zn, gather into islands, atoms also pass straight between those and the solids, which can speed etching as well as growth, though a step's values are a lone adatom's. Other atoms first have to leave theirs.", "simulation": "Our own mean-field rate equations, with 15 sites a nm² and nothing fitted to measurements, ran from the clean face for up to 100 cycles. Residues can go on building up for thousands, so even a growth that isn't marked as still changing may later fall, or stop. By-products never return, one with a metal, Si or B but no C or H leaves no faster than its vapour pressure in that functional allows (where it isn't also a reactant, and the calculated solids and 100 Pa of O2 can make it up; RPBE's is often many powers of ten above the others', and can give false etching), and the face keeps its structure. In a cycle, residues stay on top and block the face, and a solid that their chemical potentials favour is only noted. The precursor was also run by itself, on the steps that all its cycles on this face share, and once more with its metal's carbides, nitrides, oxides and phosphides free to grow and one atomic layer of the film within reach. Any carbon of its own can also become graphite, with no barrier, in a third such run, and in no other. In those three its own O, and its N except on a nitride, are crowded as its other fragments are. No other solid has a surface of its own, so the model can miss the growth of an oxide that ends a real window. The cycles ended sooner only where they repeated exactly, or were very slow to integrate. Any others are marked as still changing if their deposit varied by over 5% plus 0.005 atoms a nm² in the last 30, unless they swing. A swing's mean can depend on the time steps. The metal and each calculated compound of the film's two elements can grow, with no barrier to nucleation or to mixing, though a bare metal atom reaches a compound only through its pure solid, and one atomic layer of the earlier film can react in each cycle, or in the whole of a reactant's run by itself. Many windows rest on that depth. Bare foreign adatoms that are under 1e-20 a site name no solid, unless the face also holds islands of them, or bare carbon chains.", "crowding": "A fragment's binding weakens as in DFT's layers of it, or of one with the same two or more atoms other than H, and steeply beyond the densest, which a small cell can make too sharp for a large ligand. Any other, and NH3, is raised by the layer's spreading pressure times its van der Waals footprint, and if it's volatile by at most its binding. Any attraction in DFT's layers is left out, unless single atoms gather into islands. A gas with a calculated vapour pressure counts as volatile above 1e-4 Pa, a sharp switch that can itself start or stop the growth. Only this cycle's own layers lend their curves, so another cycle on this face may crowd the same fragment differently. A molecule that may lie on top of the layer takes almost no room, so one that evaporates slowly can pile up past a layer. A metal complex's saddle is raised as its reactants are, and any other by the mean of its two sides. There are no hydrogen bonds between unlike species, so NH3 and H2O are hindered too much. In 5678 of our rev-vdW-DF2 calculations of a fragment or a saddle in a layer of another, made after this rule was chosen, the mean rise was 0.52 eV, and 0.80 eV by this rule, whose mean error was 0.50 eV (77% of the rises' mean size). 40% of those layers were of O, CO, Cl or F, and 75% on pure metals. A full layer can jam, since a step's products need their whole size in it, which can give a false lack of growth. Growth can be very sensitive to those sizes: making one residue 7% smaller cut one cycle's a hundredfold, and giving fragments that differ only in H their own sizes, in place of one, moved some onsets by over 200 K, in several functionals alike. The model also assumes that H crowds only H, that bare metal atoms crowd only each other, that a co-reactant's own O, N, halogen, Si, B, Al or Zn species crowd only each other (but for O beside a halide or oxide precursor), and that all the rest crowd each other. In DFT's layers those groups do crowd each other. The assumption stands in for a real layer's defects and for reactions on top of it, so the groups' amounts can add up to more than a real face holds. One further run has a single group."}, "checks_against_measurements": ["This model missed our pass mark against published processes (70% of each outcome right, and temperatures within 50 K, better than guessing their median and 75% in order). So did an earlier version, whose cases guided its changes. It ran at its own doses, on flat faces, and is fitted to no case, but wasn't built blind to any. Growth counted, self-limited or not, at any temperature that the paper tried, unless one foreign solid stayed favoured. The figures are rev-vdW-DF2's. Its new cases are too few for a pass. Of 6 processes that grew the metal, it grew it in 3, but all of those are just old cases with one more dose. In 6 that grew an oxide or a nitride, it grew no metal, but nothing else either. For 7 precursors, its temperatures of decomposition were a mean 219 K from the published ones (42% of the absolute temperature; +162 K with its sign), or 120 K (23%; +40 K) if their carbon can become graphite, against 85 K for guessing their median. Many of the published ones are only upper bounds, and one is disputed. On the old cases, which are no test of the changes, it grew the metal in 19 of the 24 that did (RPBE in 4, and rev-vdW-DF2 in 2 if every adsorbate crowds every other), and wrongly in 3 of the 11 that didn't. It was off by 78 K (16%; +58 K) in 18 lowest reported temperatures of growth, against 47 K for guessing, and by 267 K (50%; +255 K) in 8 of decomposition, or 126 K (24%; +37 K) with graphite, against 86 K. Temperatures outside 50 to 650 °C count as those ends, and without graphite 9 of the 15 precursors didn't decompose below 650 °C. Most of the processes that grew the metal burn the ligands of Ru, Rh or Ir, and none confirms the model's growth from a chloride, or of a silicide or an aluminide.", "Against the tabulated enthalpies of 26 whole reactions of 12 precursors (halides, carbonyls and RuO₄), for each molecule of precursor, the mean absolute error was 1.57 eV (47% of the mean size) in rev-vdW-DF2, 1.59 (47%) in r²SCAN+rVV10, 1.94 (57%) in optB88-vdW and 1.76 (52%) in RPBE. Every one was too far uphill in every method, so the methods' spread doesn't show this error. VASP repeated three of them in all but RPBE, and was a further 0.05 to 0.36 eV uphill (2% to 13% of the error). In rev-vdW-DF2, 93 differences between them of over 0.3 eV (5.1 on average) were 15% off, and 95% had the right sign. So rev-vdW-DF2 missed our pass mark (0.5 eV and 15%). For 3 that burn two precursors' ligands, the mean absolute error was 5.53 eV (8.9% of the mean size) in rev-vdW-DF2, 4.46 (7.1%) in r²SCAN+rVV10, 5.67 (9.1%) in optB88-vdW and 4.88 (7.8%) in RPBE. So rev-vdW-DF2 missed our pass mark (the same).", "Against 15 barriers of small molecules on Ru, Rh, Ir and NiAl, derived from measurements (three are those of functionals that match molecular beams, one of them RPBE), the mean absolute error was 0.41 eV (46% of the mean size) in rev-vdW-DF2, 0.50 (55%) in r²SCAN+rVV10, 0.35 (39%) in optB88-vdW and 0.16 (18%) in RPBE. On average rev-vdW-DF2 put the 7 from the gas 0.56 eV (77%) too low, the 5 splittings on the surface 0.29 eV (31%) too low and the 3 recombinations 0.28 eV (22%) too high. In rev-vdW-DF2, 29 differences between them of over 0.2 eV (0.87 on average) were 58% off, and 86% had the right sign. So rev-vdW-DF2 missed our pass mark (0.2 eV and 25%, with differences under 50% off and 85% right in sign). RPBE met it. Trends between faces are barely tested. No measured case had a halogen, a precursor or a large ligand, or was on Mo or a silicide.", "Against 9 binding energies of H, O and small molecules on Ru, Rh and Ir, derived from measurements, the mean absolute error was 0.33 eV (29% of the mean size) in rev-vdW-DF2, 0.49 (43%) in r²SCAN+rVV10, 0.33 (29%) in optB88-vdW and 0.29 (25%) in RPBE. In rev-vdW-DF2, all of them were too strong. RPBE's error is mostly that of NH₃ and two alkanes, which it binds too weakly or not at all. In rev-vdW-DF2, 7 differences between them of over 0.2 eV (0.61 on average) were 25% off, and 100% had the right sign. So rev-vdW-DF2 missed our pass mark (0.2 eV and 25%, with differences under 50% off and 85% right in sign). Trends between faces are barely tested. No measured case had a halogen, a precursor or a large ligand, or was on Mo or a compound."], "this_network": {"fragments": 47, "steps": {"with a saddle": 48, "with no saddle on their lowest proposed path": 3, "with an estimated top": 4, "dropped, since a fragment of theirs falls apart by itself": 2, "left out for want of a value": 1}, "layers": 8, "left_out": ["AlHI2* → AlI2* + H*"]}, "how_steps_are_given": "Each functional's list is the reaction energy and the barrier (electronic, in eV), and log10 of the rate constant per second at 200, 300 and 400 °C. All are for the bare face, and count from reactants that lie apart, so crowding changes them. A rate is the constant times each reactant's coverage, and a landing's is for one site at its dose's pressure. The bonds and the prefactor are rev-vdW-DF2's, and the prefactor goes with the electronic barrier at 300 °C. The lists of fastest steps rank only scissions, chosen transfers and desorption, and not additions or most other reverse steps, which may be faster.", "cycle": {"simulation": "rev-vdW-DF2's at 600 °C", "outcome": "self-limited growth", "its last cycle's balance for each Rh atom, to two figures, without traces but with side reactions, which an endless supply of gas can make huge": "RhH(PF3)4(g) + 2200 AlI3(g) + 12 H2(g) → RhAl(s) + 1.7 AlF3(g) + 0.19 AlF(g) + 2200 AlI(g) + 2.2 PF3(g) + 1800 I2(g) + 1.8 PH3(g) + 21 HI(g) + 870 I(g)", "doubt": "For its gases to leave at 600 °C, the model's crowding has to weaken their binding: I2's by at least 1.1 eV. On a real face they may stay, or react in another way.", "route": "One closed route along that cycle's net flows, for one unit of RhAl. Others run beside it, so its net reaction needn't be the balance.", "net": {"reaction": "RhH(PF3)4(g) + AlI3(g) + H2(g) → RhAl(s) + 4 PF3(g) + 3 HI(g)", "electronic energy, and free energy at 200, 300 and 400 °C with each gas at 1 bar, in eV": {"rev-vdW-DF2": [2.46, -0.72, -1.31, -1.89], "r²SCAN+rVV10": [3.31, 0.13, -0.47, -1.05], "optB88-vdW": [2.64, -0.54, -1.13, -1.71], "RPBE": [2.1, -1.09, -1.68, -2.26]}, "agreement": "The functionals agree on the sign at 300 °C, where they differ by up to 1.21 eV, or 105% of its mean size.", "by_other_methods": {"about": "Enthalpy at 298 K, partly from measurement. The gases and the solid's free atoms are in each method, in Gaussians, with rev-vdW-DF2's vibrations. The atoms condense by their elements' measured enthalpies of sublimation (CRC Handbook, 2000), and a compound forms from its elements in rev-vdW-DF2. It has no spin–orbit coupling, whose lowering of a heavy atom would put deposition further downhill. No rate or simulation uses it. Against the tabulated enthalpies of 12 reductions of gaseous halides and oxides by H₂, the mean absolute error was 0.46 eV (20% of the mean size) in ωB97M-V, 0.55 (23%) in ωB97M(2) and 0.35 (15%) in CCSD(T). So ωB97M-V missed our pass mark (0.5 eV and 15%). On the 26 reactions by which the slabs' methods were checked, the mean absolute error was 0.72 eV (21% of the mean size) in ωB97M-V, 0.85 (25%) in ωB97M(2) and 0.32 (9.4%) in CCSD(T). On the 3 that burn ligands, the mean absolute error was 1.68 eV (2.7% of the mean size) in ωB97M-V, 1.68 (2.7%) in ωB97M(2) and 0.32 (2.1%) in CCSD(T) (on the 1 that gave a value). No scored case had Rh or Ir.", "enthalpy_at_25_°C_eV": {"CCSD(T)": 2.59, "ωB97M-V": 2.14, "ωB97M(2)": 2.86}}}, "doses": [{"dose": "RhH(PF3)4", "sum": "RhH(PF3)4(g) + Al* → RhAl(s) + 4 PF3(g) + 1/2 H2(g)", "steps": [{"step": "RhH(PF3)4(g) → RhH(PF3)4*", "rev-vdW-DF2": [-0.58, 0.0, 3.6, 3.5, 3.0], "r²SCAN+rVV10": [-0.72, 0.0, 3.6, 3.5, 3.5], "optB88-vdW": [-0.78, 0.0, 3.6, 3.5, 3.5], "RPBE": [0.34, 0.34, -5.3, -4.5, -3.8]}, {"step": "RhH(PF3)4* → Rh(PF3)4* + H*", "note": "In DFT further bonds parted beyond its top.", "rev-vdW-DF2": [-1.43, 0.23, 10.8, 11.1, 11.3], "r²SCAN+rVV10": [-1.75, 0.07, 12.5, 12.5, 12.5], "optB88-vdW": [-1.25, 0.27, 10.4, 10.8, 11.1], "RPBE": [-0.11, 0.84, 4.3, 5.7, 6.8], "bonds_at_the_saddle": "Rh–H 2.16 Å", "log10_prefactor": 13.1}, {"step": "Rh(PF3)4* → Rh(PF3)3* + PF3*", "rev-vdW-DF2": [-1.86, 0.06, 11.0, 11.2, 11.3], "r²SCAN+rVV10": [-2.03, 0.0, 11.8, 11.8, 11.8], "optB88-vdW": [-1.87, 0.01, 11.6, 11.7, 11.7], "RPBE": [-2.27, 0.0, 12.7, 12.5, 12.4], "bonds_at_the_saddle": "Rh–P 3.00 Å", "log10_prefactor": 11.7}, {"step": "Rh(PF3)3* → Rh(PF3)2* + PF3*", "rev-vdW-DF2": [-0.77, 0.57, 6.3, 7.4, 8.1], "r²SCAN+rVV10": [-0.8, 0.67, 5.3, 6.5, 7.4], "optB88-vdW": [-0.73, 0.57, 6.3, 7.3, 8.1], "RPBE": [-0.85, 0.62, 5.8, 7.0, 7.8], "bonds_at_the_saddle": "Rh–P 2.35 Å", "log10_prefactor": 12.4}, {"step": "Rh(PF3)2* → Rh(PF3)* + PF3*", "rev-vdW-DF2": [0.05, 0.62, 6.0, 7.1, 7.9], "r²SCAN+rVV10": [-0.02, 0.59, 6.3, 7.3, 8.1], "optB88-vdW": [0.08, 0.68, 5.3, 6.6, 7.4], "RPBE": [-0.01, 0.83, 3.8, 5.3, 6.3], "bonds_at_the_saddle": "Rh–P 2.85 Å", "log10_prefactor": 12.5}, {"step": "Rh(PF3)* → Rh* + PF3*", "rev-vdW-DF2": [0.05, 1.03, 1.5, 3.4, 4.7], "r²SCAN+rVV10": [-0.01, 0.97, 2.1, 3.9, 5.1], "optB88-vdW": [0.07, 1.04, 1.3, 3.2, 4.6], "RPBE": [0.07, 1.08, 0.8, 2.9, 4.3], "bonds_at_the_saddle": "Rh–P 3.48 Å", "log10_prefactor": 12.4}, {"step": "PF3* → PF3(g)", "times": "4", "rev-vdW-DF2": [1.74, 1.74, -1.0, 2.0, 4.1], "r²SCAN+rVV10": [2.14, 2.14, -5.3, -1.6, 1.1], "optB88-vdW": [1.7, 1.7, -0.6, 2.3, 4.4], "RPBE": [1.19, 1.19, 4.8, 6.8, 8.2], "log10_prefactor": 17.3}, {"step": "2 H* → H2*", "times": "1/2", "rev-vdW-DF2": [0.47, 0.48, 7.8, 8.9, 9.7], "r²SCAN+rVV10": [0.49, 0.49, 7.6, 8.8, 9.6], "optB88-vdW": [0.45, 0.48, 8.0, 9.1, 9.9], "RPBE": [0.43, 0.45, 8.3, 9.3, 10.0], "bonds_at_the_saddle": "H–H 1.18 Å", "log10_prefactor": 13.2}, {"step": "H2* → H2(g)", "times": "1/2", "rev-vdW-DF2": [0.52, 0.52, 9.4, 10.3, 10.9], "r²SCAN+rVV10": [0.71, 0.71, 7.3, 8.5, 9.4], "optB88-vdW": [0.41, 0.41, 10.5, 11.2, 11.6], "RPBE": [0.3, 0.3, 11.7, 12.1, 12.5], "log10_prefactor": 14.8}, {"step": "Rh* → Rh(s)", "reaction_energy_eV": {"rev-vdW-DF2": -1.04, "r²SCAN+rVV10": -1.07, "optB88-vdW": -0.93, "RPBE": -0.76}}, {"step": "2/5 Rh(s) + Al* → 1/5 Rh2Al5(s)", "times": "5/2", "reaction_energy_eV": {"rev-vdW-DF2": -0.42, "r²SCAN+rVV10": -0.54, "optB88-vdW": -0.41, "RPBE": -0.66}}, {"step": "1/3 Rh2Al5(s) → 2/3 RhAl(s) + Al*", "times": "3/2", "reaction_energy_eV": {"rev-vdW-DF2": -0.32, "r²SCAN+rVV10": -0.27, "optB88-vdW": -0.33, "RPBE": -0.08}}]}, {"dose": "AlI3", "sum": "AlI3(g) → Al* + 3 I*", "steps": [{"step": "AlI3(g) → AlI3*", "rev-vdW-DF2": [-3.07, 0.0, 4.6, 4.6, 4.5], "r²SCAN+rVV10": [-3.33, 0.0, 4.4, 4.6, 4.5], "optB88-vdW": [-2.98, 0.0, 4.6, 4.6, 4.5], "RPBE": [-1.58, 0.0, 4.6, 4.6, 4.5]}, {"step": "AlI3* → AlI* + 2 I*, with no saddle by assumption", "note": "Many starts of AlI3* fell apart as they relaxed on the learned potential PET-MAD, so the simulation lets it split and rejoin with no saddle, beside any path that has one. DFT didn't test that.", "reaction_energy_eV": {"rev-vdW-DF2": -0.83, "r²SCAN+rVV10": -0.97, "optB88-vdW": -0.76, "RPBE": -1.03}}, {"step": "AlI* → Al* + I*", "rev-vdW-DF2": [0.01, 0.44, 7.6, 8.4, 9.0], "r²SCAN+rVV10": [0.03, 0.5, 7.0, 7.9, 8.5], "optB88-vdW": [0.09, 0.46, 7.3, 8.2, 8.8], "RPBE": [0.42, 0.71, 4.8, 6.1, 7.0], "bonds_at_the_saddle": "Al–I 2.74 Å", "log10_prefactor": 12.3}]}, {"dose": "H2", "sum": "3/2 H2(g) + 3 I* → 3 HI(g)", "steps": [{"step": "H2(g) → H2*", "times": "3/2", "rev-vdW-DF2": [-0.52, 0.0, 5.8, 5.7, 5.7], "r²SCAN+rVV10": [-0.71, 0.0, 5.8, 5.7, 5.7], "optB88-vdW": [-0.41, 0.0, 5.8, 5.7, 5.7], "RPBE": [-0.3, 0.0, 5.8, 5.7, 5.7]}, {"step": "H2* → 2 H*", "times": "3/2", "rev-vdW-DF2": [-0.47, 0.01, 13.0, 13.1, 13.1], "r²SCAN+rVV10": [-0.49, 0.0, 13.0, 13.1, 13.1], "optB88-vdW": [-0.45, 0.03, 13.0, 13.1, 13.1], "RPBE": [-0.43, 0.02, 13.0, 13.1, 13.1], "bonds_at_the_saddle": "H–H 1.18 Å", "log10_prefactor": 13.2}, {"step": "H* + I* → HI*", "times": "3", "rev-vdW-DF2": [1.85, 1.85, -7.0, -3.5, -1.0], "r²SCAN+rVV10": [2.03, 2.03, -8.9, -5.0, -2.3], "optB88-vdW": [1.78, 1.8, -6.4, -3.0, -0.6], "RPBE": [1.73, 1.76, -5.9, -2.6, -0.3], "bonds_at_the_saddle": "I–H 1.66 Å", "log10_prefactor": 12.8}, {"step": "HI* → HI(g)", "times": "3", "rev-vdW-DF2": [0.65, 0.65, 8.3, 9.4, 10.1], "r²SCAN+rVV10": [0.76, 0.76, 7.2, 8.4, 9.3], "optB88-vdW": [0.64, 0.64, 8.5, 9.5, 10.2], "RPBE": [0.14, 0.14, 13.0, 13.1, 13.1], "log10_prefactor": 15.1}]}]}, "competing_reactions": {"fastest_steps_of_each_reactant_and_ligand": {"RhH(PF3)4*": [{"step": "RhH(PF3)4* → RhH(PF3)4(g)", "rev-vdW-DF2": [0.58, 0.58, 12.1, 13.0, 13.1], "r²SCAN+rVV10": [0.72, 0.72, 10.6, 11.8, 12.5], "optB88-vdW": [0.78, 0.78, 10.0, 11.2, 12.1], "RPBE": [-0.34, 0.0, 13.0, 13.1, 13.1], "log10_prefactor": 18.1}, {"step": "RhH(PF3)4* → Rh(PF3)4* + H*", "values": "as above"}, {"step": "RhH(PF3)4* + H* → Rh(PF3)4* + H2*", "rev-vdW-DF2": [-0.96, 0.71, 6.5, 7.7, 8.7], "r²SCAN+rVV10": [-1.26, 0.83, 5.2, 6.7, 7.7], "optB88-vdW": [-0.8, 0.67, 6.9, 8.1, 8.9], "RPBE": [0.31, 0.86, 4.8, 6.4, 7.5], "bonds_at_the_saddle": "Rh–H 2.33 Å, H–H 0.96 Å", "log10_prefactor": 14.0}], "AlI3*": [{"step": "AlI3* → AlI* + 2 I*, with no saddle by assumption", "values": "as above"}, {"step": "AlI3* → AlI2* + I*", "note": "Its lowest proposed path had no saddle. Any further barrier is the height of a pose on that path over the lowest one.", "rev-vdW-DF2": [-0.28, 0.0, 12.3, 12.2, 12.2], "r²SCAN+rVV10": [-0.33, 0.0, 12.6, 12.5, 12.4], "optB88-vdW": [-0.25, 0.0, 12.5, 12.4, 12.3], "RPBE": [-0.51, 0.0, 13.0, 13.1, 13.1], "log10_prefactor": 12.2}, {"step": "AlI3* → AlI3(g)", "rev-vdW-DF2": [3.07, 3.07, -14.8, -9.3, -5.5], "r²SCAN+rVV10": [3.33, 3.33, -17.6, -11.6, -7.5], "optB88-vdW": [2.98, 2.98, -13.9, -8.6, -4.9], "RPBE": [1.58, 1.58, 1.0, 3.7, 5.6], "log10_prefactor": 17.6}], "H2*": [{"step": "H2* → 2 H*", "values": "as above"}, {"step": "H2* → H2(g)", "values": "as above"}], "PF3*": [{"step": "PF3* → PF2* + F*", "rev-vdW-DF2": [-0.2, 0.94, 3.8, 5.5, 6.7], "r²SCAN+rVV10": [-0.13, 1.13, 1.7, 3.8, 5.2], "optB88-vdW": [-0.23, 0.86, 4.6, 6.1, 7.2], "RPBE": [-0.15, 1.02, 2.8, 4.7, 6.0], "bonds_at_the_saddle": "P–F 2.62 Å", "log10_prefactor": 13.7}, {"step": "PF3* → PF3(g)", "values": "as above"}]}, "the_precursor_alone": {"about": "One dose and purge of the precursor on the clean face at 400 °C, in rev-vdW-DF2's simulation.", "gases_given_off_less_taken_up_per_nm2": {"RhH(PF3)4(g)": -0.84, "AlF3(g)": 0.56, "H2(g)": 0.35, "HF(g)": 0.14, "PF3(g)": 0.1}, "left_on_each_nm2": {"P*": 3.2, "AlF3*": 2.2, "F*": 0.56, "Rh*": 0.51, "AlF2*": 0.36}, "one_of_its_routes": "4 RhAl(s) + RhH(PF3)4(g) → 5 Rh(s) + 4 AlF3* + 1/2 H2(g) + 4 P*", "steps": [{"step": "RhH(PF3)4(g) → RhH(PF3)4*", "values": "as above"}, {"step": "RhH(PF3)4* → Rh(PF3)4* + H*", "values": "as above"}, {"step": "Rh(PF3)4* → Rh(PF3)3* + PF3*", "values": "as above"}, {"step": "Rh(PF3)3* → Rh(PF3)2* + PF3*", "values": "as above"}, {"step": "Rh(PF3)2* → Rh(PF3)* + PF3*", "values": "as above"}, {"step": "Rh(PF3)* → Rh* + PF3*", "values": "as above"}, {"step": "PF3* → PF2* + F*", "times": "4", "values": "as above"}, {"step": "PF2* → PF* + F*", "times": "4", "rev-vdW-DF2": [0.05, 0.33, 9.8, 10.4, 10.8], "r²SCAN+rVV10": [0.24, 0.4, 9.0, 9.7, 10.3], "optB88-vdW": [-0.12, 0.26, 10.6, 11.0, 11.3], "RPBE": [0.16, 0.41, 8.9, 9.7, 10.2], "bonds_at_the_saddle": "F–P 2.68 Å", "log10_prefactor": 13.3}, {"step": "PF* → F* + P*", "times": "4", "note": "Its top isn't a converged saddle, but is held where a learned potential's was.", "rev-vdW-DF2": [-0.07, 10.2, 10.6, 10.9], "r²SCAN+rVV10": [-0.2, 0.21, 10.2, 10.6, 10.9], "optB88-vdW": [-0.15, 0.26, 9.8, 10.3, 10.6], "RPBE": [-0.15, 0.15, 10.9, 11.2, 11.4], "log10_prefactor": 12.5}, {"step": "2 H* → H2*", "times": "1/2", "values": "as above"}, {"step": "H2* → H2(g)", "times": "1/2", "values": "as above"}, {"step": "Rh* → Rh(s)", "values": "as above"}, {"step": "RhAl(s) → Rh(s) + Al*", "times": "4", "reaction_energy_eV": {"rev-vdW-DF2": 1.54, "r²SCAN+rVV10": 1.76, "optB88-vdW": 1.51, "RPBE": 1.76}}, {"step": "Al* + F* → AlF*", "times": "4", "rev-vdW-DF2": [-1.41, 0.15, 10.7, 11.0, 11.2], "r²SCAN+rVV10": [-1.53, 0.31, 9.0, 9.6, 10.0], "optB88-vdW": [-1.36, 0.13, 10.9, 11.1, 11.3], "RPBE": [-1.56, 0.17, 10.5, 10.8, 11.0], "bonds_at_the_saddle": "Al–F 2.39 Å", "log10_prefactor": 12.3}, {"step": "AlF* + F* → AlF2*", "times": "4", "rev-vdW-DF2": [-0.68, 0.17, 10.5, 10.8, 11.0], "r²SCAN+rVV10": [-0.71, 0.27, 9.4, 9.9, 10.3], "optB88-vdW": [-0.68, 0.15, 10.7, 10.9, 11.1], "RPBE": [-0.6, 0.19, 10.2, 10.6, 10.8], "bonds_at_the_saddle": "Al–F 2.54 Å", "log10_prefactor": 12.3}, {"step": "AlF2* + F* → AlF3*", "times": "4", "rev-vdW-DF2": [-0.57, 0.09, 11.2, 11.4, 11.5], "r²SCAN+rVV10": [-0.64, 0.08, 11.2, 11.4, 11.5], "optB88-vdW": [-0.59, 0.08, 11.3, 11.4, 11.5], "RPBE": [-0.5, 0.12, 10.8, 11.1, 11.2], "bonds_at_the_saddle": "Al–F 3.06 Å", "log10_prefactor": 12.1}]}, "by_thermodynamics": {"about": "Each reactant's most favourable overall reaction by itself or with the film, whatever its rate, among the calculated solids and this network's gases, by rev-vdW-DF2's free energy at 300 °C.", "RhH(PF3)4": {"reaction": "4 RhAl(s) + RhH(PF3)4(g) → 4 AlF3(s) + 2 Rh2P(s) + RhP2(s) + 1/2 H2(g)", "electronic energy, and free energy at 200, 300 and 400 °C with each gas at 1 bar, in eV": {"rev-vdW-DF2": [-17.43, -15.93, -15.61, -15.31], "r²SCAN+rVV10": [-18.99, -17.49, -17.17, -16.87], "optB88-vdW": [-18.78, -17.27, -16.96, -16.65], "RPBE": [-13.22, -11.72, -11.4, -11.1]}, "agreement": "The functionals agree on the sign at 300 °C, where they differ by up to 5.77 eV, or 38% of its mean size."}, "AlI3": "none", "H2": "none"}, "decomposition_in_the_gas": {"method": "Single points in Gaussian bases in our DFT code, on PBE0-D3(BJ) structures, for the single steps that a search with the learned potential OrbMol-v2 found likeliest. Saddles have transition-state theory's rates, and bonds that break without one a ceiling, from rejoining at every collision. The rates are for 10 Pa of the vapour in 100 Pa of N2, and are forward ones alone, so less is lost where the products rejoin. Surfaces, chains and routes of several steps aren't counted, and can be far faster. Against 5 measured rates of silanes' and aluminium alkyls' eliminations at high pressure, the rates were off by a mean factor of 18.1 in ωB97M-V, 19.8 in PBE0-D3(BJ) and 86.0 in r²SCAN-D4. As free-energy barriers, in ωB97M-V, 8 differences between them of over 0.2 eV (0.68 on average) were 29% off, and 100% had the right sign. So ωB97M-V missed our pass mark (tenfold, with differences under 50% off and 85% right in sign). No transition metal's rate was checked, nor the slowing at low pressure. These rates aren't in the simulation.", "RhH(PF3)4": {"fastest_at_400_°C": "RhH(PF3)4 → RhH(PF3)3 + PF3", "log10 of a ceiling on the calculated channels' forward rate per second at 200, 300 and 400 °C": {"ωB97M-V": [5.9, 6.6, 6.8], "PBE0-D3(BJ)": [5.0, 6.5, 6.7], "r²SCAN-D4": [4.2, 6.3, 6.7], "ωB97M(2)": [4.5, 6.4, 6.7], "CCSD(T)": [5.4, 6.5, 6.7]}}, "AlI3": {"fastest_at_400_°C": "AlI3 → AlI2 + I", "log10 of a ceiling on the calculated channels' forward rate per second at 200, 300 and 400 °C": {"ωB97M-V": [-21.0, -15.3, -11.3], "PBE0-D3(BJ)": [-20.9, -15.2, -11.2], "r²SCAN-D4": [-20.4, -14.8, -10.9], "ωB97M(2)": [-22.0, -16.1, -12.0], "CCSD(T)": [-21.9, -16.1, -12.0]}, "notes_on_the_results": {"doubts": ["The splitting of Al2I6 isn't counted as decomposition. In ωB97M-V, 14.1% of the formula units in 10 Pa are single AlI3 at 100 °C, and 100% at 400 °C. The total lacks their reactions with each other, and the oligomers' own channels."]}}, "H2": {"fastest_at_400_°C": "H2 → 2 H", "log10 of a ceiling on the calculated channels' forward rate per second at 200, 300 and 400 °C": {"ωB97M-V": [-39.8, -31.6, -25.8], "PBE0-D3(BJ)": [-38.0, -30.1, -24.5], "r²SCAN-D4": [-39.4, -31.3, -25.6], "ωB97M(2)": [-39.8, -31.6, -25.8], "CCSD(T)": [-40.2, -31.9, -26.1]}}}}, "simulated_growth": {"about": "Simulated every 25 °C. Growth is the metal's atoms a nm² in the last cycle, and counts from 0.15. It's unlimited, as in chemical vapour deposition, if it's over 30 or if a dose of the precursor by itself still deposits over a quarter as much after 200 to 1,900 s of it, on the shared steps, which lack any traps or routes that this cycle's add. That deposit may then still be changing, by tenfold or more. What one reactant deposits otherwise is named at about that share, and etching is a net loss of the metal. Such rates assume an endless supply of gas. Self-limited growth needn't be saturated, since the cycle may clear the residues that stop a reactant by itself. A window is where growth is self-limited, the metal's share of the deposit is within 9 at.% of the film's, the precursor doesn't go on depositing with its residues, and no foreign solid is named. One is named only if it's favoured at the end of every dose (in unlimited growth, of the precursor's), among the elements and the incomplete set of compounds, nearly all binary, that were calculated. The face also has to hold over one atom a nm² of each of its foreign elements, even if only in whole ligands, so a solid may be favoured within a window too. Of several, the one that gains most for each of its atoms is named, though another may be more stable. All four functionals put every checked deposition from a halide, a carbonyl or RuO4 too far uphill, by about half of its enthalpy's mean size, so a lack of growth, or etching, may be false even where they agree.", "doubt": "Any metal from the precursor by itself grows at this compound face's rates, though it would soon cover the face, so such growth may be false. AlF3 or AlFI2 leaves as fast as its vapour pressure in the model allows at 375 °C in rev-vdW-DF2; 175 °C in r²SCAN+rVV10; 425 °C in optB88-vdW. That rate is an upper bound, and the pressure can be several powers of ten off, so any etching, onset or end of growth there is unsure. Growth counts as self-limited at 575 to 650 °C in r²SCAN+rVV10, though it's unlimited at a lower temperature. Only thresholds tell the two apart, so it may still rise in step with the dose.", "rev-vdW-DF2": {"outcomes": {"50 to 75 °C": "no growth of RhAl, with solid Rh2P favoured", "100 °C": "no growth of RhAl, with solid AlF3 favoured", "125 to 200 °C": "no growth of RhAl, with solid RhP2 favoured", "225 to 575 °C": "no growth of RhAl"}, "°C": [100, 150, 200, 250, 300, 350, 400], "Rh in a cycle": [0, 0, 0, 0.0086, 0.014, 0.023, 0.035], "Al in a cycle": [0, 0, 0, 0.0086, 0.014, 0.023, 0.035], "Rh from the precursor alone": [0, 0, 0.013, 0.029, 0.03, 0.028, 0.028], "still_changing_in_the_last_cycle": "250 °C", "at_400_°C_where_the_cycles_give_no_growth": {"left_on_each_nm2": {"P*": 7.9, "I*": 2.8, "AlI*": 1.9, "Al*": 1.8}, "most_limiting_step": "RhH(PF3)4* → Rh(PF3)4* + H*, in the dose and purge of RhH(PF3)4. Its barrier on the bare face is 0.23 eV. Made ten times faster both ways, it raises the growth a few cycles later from 0.035 to 0.24, the most of 18 tried that pile up no residue. Over the last 20 of 200 more cycles the mean growth is 0.24 with that haste, and 0.035 without."}}, "r²SCAN+rVV10": {"outcomes": {"50 °C": "no growth of RhAl, with solid Rh2P favoured", "75 °C": "self-limited growth, off the film's composition, with solid Rh2P favoured", "100 °C": "no growth of RhAl, with solid AlF3 favoured", "125 to 150 °C": "no growth of RhAl, with solid Rh2P favoured", "175 °C": "no growth of RhAl, with solid AlF3 favoured", "200 to 375 °C": "unlimited growth, with solid Rh2P favoured", "400 °C": "unlimited growth, with solid RhP2 favoured", "425 to 450 °C": "unlimited growth, with solid AlP favoured", "475 to 550 °C": "unlimited growth, with solid AlP favoured; the precursor by itself deposits more if its residues can form Rh2P", "575 to 650 °C": "self-limited growth, with solid AlP favoured; the precursor by itself deposits more if its residues can form Rh2P"}, "°C": [100, 150, 200, 250, 300, 350, 400], "Rh in a cycle": [0.029, 0.13, 0.15, 0.2, 0.24, 0.29, 0.35], "Al in a cycle": [0, 0.11, 0.15, 0.2, 0.24, 0.29, 0.35], "Rh from the precursor alone": [0.1, 0.12, 0.18, 0.27, 0.36, 0.33, 0.33], "still_changing_in_the_last_cycle": "75 to 100 °C", "earlier_cycles_that_did_grow_where_the_last_doesn't,_if_ten_or_more": {"100 °C": 18, "175 °C": 58}, "at_50_°C_where_the_cycles_give_no_growth": {"left_on_each_nm2": {"H*": 5.9, "I*": 5.8, "PF3*": 2.2, "RhH(PF3)*": 1.0}, "most_limiting_step": "RhH(PF3)4* → Rh(PF3)4* + H*, in the dose and purge of RhH(PF3)4. Its barrier on the bare face is 0.07 eV. Made ten times faster both ways, it raises the growth a few cycles later from 0.12 to 0.21, the most of 10 tried that pile up no residue. Over the last 20 of 200 more cycles the mean growth is 0.26 with that haste, and 0.14 without."}}, "optB88-vdW": {"°C": [100, 150, 200, 250, 300, 350, 400], "Rh in a cycle": [0, 0, 0, 0.0084, 0.017, 0.027, 0.044], "Al in a cycle": [0, 0, 0, 0.0084, 0.017, 0.027, 0.044], "Rh from the precursor alone": [0, 0, 0.0078, 0.019, 0.035, 0.054, 0.03], "at_400_°C_where_the_cycles_give_no_growth": {"left_on_each_nm2": {"P*": 7.9, "I*": 3.1, "AlI*": 1.3, "Al*": 1.1}, "most_limiting_step": "RhH(PF3)4* → Rh(PF3)4* + H*, in the dose and purge of RhH(PF3)4. Its barrier on the bare face is 0.27 eV. Made ten times faster both ways, it raises the growth a few cycles later from 0.044 to 0.2, the most of 18 tried that pile up no residue. Over the last 20 of 200 more cycles the mean growth is 0.2 with that haste, and 0.044 without."}}, "RPBE": {"outcomes": {"50 to 650 °C": "no growth of RhAl"}, "°C": [100, 150, 200, 250, 300, 350, 400], "Rh in a cycle": [0, 0, 0, 0, 0, 0, 0], "Al in a cycle": [0, 0, 0, 0, 0, 0, 0], "Rh from the precursor alone": [0, 0, 0, 0, 0, 0, 0], "at_400_°C_where_the_cycles_give_no_growth": {"left_on_each_nm2": {"I*": 2.5, "AlI*": 1.0}}}, "rev-vdW-DF2, if every adsorbate crowds every other": {"50 to 100 °C": "no growth of RhAl, with solid AlF3 favoured", "125 to 375 °C": "no growth of RhAl", "400 to 475 °C": "no growth of RhAl, with solid AlP favoured", "500 °C": "no growth of RhAl", "525 to 575 °C": "no growth of RhAl, with solid RhP2 favoured", "600 to 650 °C": "self-limited growth, with solid RhP2 favoured"}, "rev-vdW-DF2, if a metal atom can join or leave the film with one halogen, as at a kink": {"50 °C": "no growth of RhAl, with solid Rh2P favoured", "75 to 100 °C": "no growth of RhAl, with solid AlF3 favoured", "125 to 200 °C": "no growth of RhAl, with solid RhP2 favoured", "225 to 575 °C": "no growth of RhAl", "600 to 650 °C": "self-limited growth"}}, "one_simulated_cycle": {"about": "Cycle 12 of rev-vdW-DF2's simulation at 600 °C, on each nm². Only the largest amounts are given.", "doses": [{"dose": "RhH(PF3)4", "gases_given_off_less_taken_up": {"PF3(g)": 0.37, "AlF3(g)": 0.28, "RhH(PF3)4(g)": -0.16, "H2(g)": 0.082, "AlF(g)": 0.031}, "left_after_its_purge": {"P*": 8.0, "I*": 0.52, "Rh*": 0.087}, "change_in_solids": {"RhAl(s)": 0.07}}, {"dose": "AlI3", "gases_given_off_less_taken_up": {"AlI3(g)": -360, "AlI(g)": 360, "I2(g)": 290, "I(g)": 140}, "left_after_its_purge": {"P*": 8.0, "I*": 3.9, "Al*": 0.33, "AlI*": 0.061}, "change_in_solids": {"RhAl(s)": 0.093}}, {"dose": "H2", "gases_given_off_less_taken_up": {"HI(g)": 3.4, "H2(g)": -2.1, "PH3(g)": 0.28, "AlI(g)": 0.024}, "left_after_its_purge": {"P*": 7.7, "I*": 0.51, "Al*": 0.35}, "change_in_solids": {}}]}, "simulated_window_up_to_400_°C": {"rev-vdW-DF2": "none", "r²SCAN+rVV10": "none", "optB88-vdW": "none", "RPBE": "none", "agreement": "No functional has one.", "rev-vdW-DF2, if every adsorbate crowds every other": "none", "rev-vdW-DF2, if the steps whose tops weren't found have no barrier": "none", "rev-vdW-DF2, if a metal atom can join or leave the film with one halogen, as at a kink": "none", "solids_within_a_cycle": "At 600 °C rev-vdW-DF2 favours solid Rh2P after RhH(PF3)4, by 0.40 eV an atom. The model keeps such atoms on top, for another dose to remove, so a real film may be less pure, or that solid.", "self-limited growth, without the window's other conditions": {"rev-vdW-DF2": "none", "r²SCAN+rVV10": "75 °C", "optB88-vdW": "none", "RPBE": "none"}}}